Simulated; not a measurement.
{"formula": "Sr2Zn4InGe3", "space_group": "P-4m2", "property": "plasma frequency and Fermi velocity", "method": {"name": "r²SCAN", "program": "The DFT code and BoltzTraP2 26.3.1", "known_error": "In our tests on 28 metals, its plasma frequencies missed the measured ones by 13% in the median and were mostly too high, most of all in the magnets Fe and FeSn, at 1.7 and 2.6 times the measured."}, "notes": ["BoltzTraP2 interpolated the bands from 654 irreducible k-points. The sums over the Fermi surface are at 300 K, without spin–orbit coupling. The plasma frequency is Drude's, unscreened. All electrons are taken to have one mean free path λ, which isn't calculated. Correlations that make electrons heavier are left out."], "structure": {"cell": {"a": 4.375, "c": 10.95}, "sites": [["Sr", "2g", 0, 0.5, 0.2384], ["Zn", "1a", 0, 0, 0], ["Zn", "1b", 0.5, 0.5, 0], ["Zn", "2g", 0, 0.5, 0.6446], ["In", "1c", 0.5, 0.5, 0.5], ["Ge", "1d", 0, 0, 0.5], ["Ge", "2g", 0, 0.5, 0.8706]], "relaxed_in": "r²SCAN", "starting_structure": "a calculated one from the Alexandria database"}, "values": {"plasma_frequency_eV": 4.29, "rms_fermi_velocity_1e5_m_per_s": 8.49, "resistivity_times_mean_free_path_1e-16_ohm_m2": 25.8, "lowest_plasma_frequency_eV": 1.24, "highest_plasma_frequency_eV": 5.18, "resistivity_times_mean_free_path_along_best_axis_1e-16_ohm_m2": 18.1, "resistivity_times_mean_free_path_along_worst_axis_1e-16_ohm_m2": 185}, "ground_state": {"method": "r²SCAN", "program": "dft", "energy_above_hull_meV_per_atom": 2, "magnetic_order": "none"}, "notes_on_the_results": {"notes": ["The plasma frequency is 5.18 eV in the ab plane and 1.24 along c, with a root mean square of 4.29. On their own k-mesh, these sums have 0.21 states per eV and atom at the Fermi level.", "The resistivity times λ is 18.1 × 10⁻¹⁶ Ω m² in the ab plane and 185 along c, with a harmonic mean of 25.8."]}, "run_times": {"this_property": ["r²SCAN single point with band energies (10 atoms, 256 k-points, bands at 50 k-points): 32 s on 4 vCPUs (AMD EPYC).", "r²SCAN single point with band energies, 6 runs (10 atoms, 256 k-points): from 13 s (bands at 105 k-points) to 39 s (bands at 320 k-points) on 16 vCPUs (AMD EPYC), summing to 2.8 min.", "BoltzTraP2, band interpolation and Boltzmann transport, 4 runs (10 atoms, 4 bands): from 4 s (50 irreducible k-points) to 8 s (654 irreducible k-points) on 4 vCPUs (AMD EPYC), summing to 21 s.", "Together these used 48 vCPU-minutes."]}}